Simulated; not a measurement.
{"formula": "Ba3(PSe4)(PO4)", "space_group": "P-1", "property": "Seebeck coefficient against doping and temperature", "of": {"carriers": "holes"}, "method": {"name": "Boltzmann equation at a constant relaxation time, on HSE06's bands with spin–orbit coupling, as our own script fitted them to its levels and r²SCAN's", "program": "The DFT code and BoltzTraP2 26.3.1", "known_error": "In our only tests with gaps over 1 eV in r²SCAN, on three oxides and TiCoSb, whose gaps reach 2.2 eV, it fell short of all 14 measured coefficients, typically by a third. Our checks add no k-points between the lines that a note describes, so a value can occasionally be off by several times what they show, above all where many bands cross near an edge, as in a supercell."}, "notes": ["Each mass is that of one parabolic band with as many holes and the same conductivity or Seebeck coefficient.", "While one sign of carrier conducts, the coefficient depends on how the relaxation time changes with energy, and not on its length. The second set of values has scattering in proportion to the density of states, which in doped crystals missed measurements by more, nearly always falling short, and sometimes had the wrong sign.", "The highest power factor is sought among the dopings of 10¹⁷ to 10²¹ per cm³ that give the coefficient the carriers' own sign, and leave the Fermi level within 0.5 eV of the gap.", "Doping only moves the Fermi level in the static crystal's bands, which is crude at 10²¹ per cm³. Phonon drag and polarons are left out, and whether the crystal can be so doped or so heated isn't calculated.", "The remaining notes are on the crystal's structure and ground state.", "The gap in r²SCAN is typically 20 to 30% too narrow, by our tests."], "caution": "Some of these results are doubtful; see the notes after them.", "values": {"net_doping_per_cm3": [1e+18, 1e+19, 1e+20, 1e+21], "seebeck_coefficient_microvolt_per_K": {"300 K": [512, 314, 121, 26], "600 K": [576, 378, 183, 49], "900 K": [622, 424, 229, 73]}, "seebeck_coefficient_with_scattering_by_density_of_states_microvolt_per_K": {"300 K": [502, 303, 108, -22], "600 K": [552, 353, 154, -25], "900 K": [584, 385, 186, -3]}, "seebeck_coefficient_by_axis_microvolt_per_K": {"best conducting": {"300 K": [514, 315, 123, 32], "600 K": [581, 383, 189, 57], "900 K": [630, 432, 237, 79]}, "second": {"300 K": [509, 311, 116, -10], "600 K": [564, 366, 167, 6], "900 K": [600, 402, 204, 32]}, "third": {"300 K": [null, null, null, null], "600 K": [null, null, null, null], "900 K": [null, null, null, 278]}}, "conductivity_over_relaxation_time_1e18_per_ohm_m_s": {"300 K": [0.03, 0.3, 2.9, 15], "600 K": [0.026, 0.26, 2.5, 14], "900 K": [0.022, 0.21, 2.0, 12]}, "conductivity_over_relaxation_time_by_axis_1e18_per_ohm_m_s": {"best conducting": {"300 K": [0.061, 0.6, 5.8, 37], "600 K": [0.054, 0.54, 5.2, 33], "900 K": [0.046, 0.46, 4.3, 28]}, "second": {"300 K": [0.03, 0.3, 2.8, 7.9], "600 K": [0.025, 0.25, 2.3, 8.0], "900 K": [0.019, 0.19, 1.7, 7.2]}, "third": {"300 K": [null, null, null, null], "600 K": [null, null, null, null], "900 K": [null, null, null, 0.58]}}, "fermi_level_below_the_valence_band_top_eV": {"300 K": [-0.1, -0.04, 0.04, 0.29], "600 K": [-0.24, -0.12, 0.01, 0.26], "900 K": [-0.41, -0.23, -0.04, 0.23]}, "conductivity_mass_in_electron_masses": {"300 K": [0.93, 0.94, 0.99, 1.9], "600 K": [1.1, 1.1, 1.1, 2.0], "900 K": [1.3, 1.3, 1.4, 2.4]}, "seebeck_mass_in_electron_masses": {"300 K": [1.2, 1.1, 0.98, 0.85], "600 K": [0.95, 0.94, 0.89, 0.82], "900 K": [0.9, 0.9, 0.88, 0.83]}, "highest_power_factor_over_relaxation_time_1e10_W_per_m_K2_s": {"300 K": 4.6, "600 K": 8.3, "900 K": 11}, "doping_at_that_power_factor_per_cm3": {"300 K": 5e+19, "600 K": 1e+20, "900 K": 2e+20}, "seebeck_coefficient_at_that_power_factor_microvolt_per_K": {"300 K": 170, "600 K": 173, "900 K": 177}, "gap_of_these_bands_eV": 2.33}, "structure": {"cell": {"a": 6.838, "b": 7.162, "c": 12.753, "alpha": 82.3, "beta": 78.69, "gamma": 80.84}, "sites": [["Ba", "2i", 0.0407, 0.1851, 0.3512], ["Ba", "2i", 0.291, 0.7293, 0.113], ["Ba", "2i", 0.3534, 0.3171, 0.623], ["P", "2i", 0.1395, 0.6953, 0.3858], ["P", "2i", 0.394, 0.803, 0.8076], ["O", "2i", 0.0474, 0.1729, 0.5625], ["O", "2i", 0.0697, 0.5597, 0.3208], ["O", "2i", 0.254, 0.5946, 0.4744], ["O", "2i", 0.2801, 0.8203, 0.3054], ["Se", "2i", 0.2002, 0.0564, 0.8661], ["Se", "2i", 0.2458, 0.5465, 0.8578], ["Se", "2i", 0.3416, 0.2342, 0.1121], ["Se", "2i", 0.466, 0.8367, 0.6305]], "relaxed_in": "r²SCAN", "starting_structure": "a calculated one from the Materials Project"}, "ground_state": {"method": "r²SCAN", "program": "dft", "energy_above_hull_meV_per_atom": 0, "magnetic_order": "none"}, "notes_on_the_results": {"notes": ["The bands are r²SCAN's, corrected by a fit to HSE06's own levels at 36 k-points. Near the edges the fit misses a point that is left out of it by about 1 meV, on average.", "The bands have a gap of 2.33 eV, against a gap of 1.75 eV in r²SCAN with spin–orbit coupling.", "The sums count the calculated bands' states within 1.2 eV of the band edges, with BoltzTraP2's limit on the Fermi function's argument (fd._FD_XMAX) set to 60. For the second set, our script finds the mean squared velocity at each energy in bins of 0.005 meV, on up to eight randomly shifted k-meshes.", "BoltzTraP2 interpolated the bands from 1,700 k-points that symmetry leaves distinct, and misses further points near the edges by about 1 meV. The crystal's lattice planes lie up to 12.4 Å apart, so each k-point near a band edge was put on a line of 16 across the zone, at right angles to those planes. As a check, the sums were repeated with lines of half as many, and with a Fourier series that is smoother from one line to the next, each time with other random shifts. That changes the given tables of Seebeck coefficients and conductivities by 5% or less, with a coefficient's size taken as at least 86 μV/K and at most 500. The values along an axis are null wherever it conducts under 2% as well as the best, since the fit's errors of a few meV can exceed the bands' own dispersion along it.", "The values without an axis are for grains of all orientations side by side. In so low a symmetry the axes are the conductivity's principal ones, which are found anew at each doping and temperature. It can conduct under 5% as well along the third as it does at best, so the coefficient there is of little use."]}, "run_times": {"this_property": ["r²SCAN+SOC single point with band energies, 8 runs (26 atoms, 24 k-points): from 32 s (bands at 6 k-points) to 1.8 min (bands at 62 k-points) on 16 vCPUs (AMD EPYC), summing to 11 min.", "Gaussian-process model of a hybrid's correction to the bands, 3 runs: 2 to 3 s each on 4 vCPUs (AMD EPYC), summing to 8 s.", "HSE06+SOC single point with band energies, 5 runs (26 atoms, 8 k-points, bands at 6 k-points, light settings): 1.9 to 2.7 min each on 32 vCPUs, summing to 10 min.", "r²SCAN+SOC single point with band energies, 22 runs (26 atoms, 24 k-points): from 86 s to 19 min (both of those: bands at 62 k-points) on 16 vCPUs (Intel Xeon), summing to 92 min.", "BoltzTraP2, band interpolation and Boltzmann transport, 3 runs (26 atoms, 11 bands): from 14 s (852 irreducible k-points) to 32 s (1,700 irreducible k-points) on 4 vCPUs (AMD EPYC), summing to 77 s.", "Together these used 33 vCPU-hours."]}}